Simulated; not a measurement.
{"title": "The residual resistivity of IrAl (CsCl type) with O between the sites, 6.1 for each 100 of all its sites", "composition, at.%": {"Ir": 47.1, "Al": 47.1, "O": 5.8}, "the perfect crystal": "IrAl (CsCl type), Pm-3m (221)", "series": ["The residual resistivity of IrAl (CsCl type) with O between the sites", "The residual resistivity of IrAl (CsCl type) with defects, about 6 for each 100 of all the crystal's sites", "The residual resistivity of conductors with O between the sites, about 6 for each 100 of all the crystal's sites"], "method": "The Kubo–Greenwood formula, summed by our own script on the levels and velocities of plane-wave PAW DFT in VASP 6.6.1, in r²SCAN, PBEsol and LDA, all on structures that PBEsol relaxed at 520 eV on 2×2×2 k-points. Each method has one self-consistent run on each cell, on 8 other inequivalent k-points, at 400 eV, with a Gaussian smearing of 0.1 eV and the PBE PAW datasets O, Al and Ir. The runs have no spin, and no moments were tried. A periodic cell conducts perfectly by itself, so each one's conductivity, as a mean over directions, was summed with an added scattering rate η of 0.1 to 0.5 eV (a Lorentzian's half width), and fitted to 1/(ρ + aη) + cη. The result is the cells' mean ρ, and the extrapolation is our own. The atoms are at rest, so it leaves out phonons, as well as grain boundaries, surfaces, spin–orbit coupling and localisation beyond the cell.", "structures found by": "Three supercells of different shapes each had 106 Ir and 106 Al sites. In each, 13 O atoms were put at random, but at least 2.45 Å apart, on images of one place. That place is the lowest that the learned potential PET-MAD found for a lone one, by relaxing it from 4 holes and points between neighbours. Each cell was shaken and relaxed on PET-MAD, and PBEsol then relaxed its atoms and its cell. The disorder is frozen in, and wasn't annealed. We didn't calculate whether the crystal would hold so much, or would hold it in this form, so a real film may instead have other defects, clusters or a second phase.", "our tests": "We compared about 680 of our results with about 3 defects for each 100 sites, in PBEsol, with the dilute limit by another method and program, which they needn't match exactly. In hosts with ample carriers, about 530 defects with no spin gave a median of 0.99 times that limit, with four fifths between 0.78 and 1.22 times, and all between 0.3 and 2.5. Another 70 weak scatterers, whose limit is under 5 µΩ·cm, gave 0.8 to 2.3 times, and 34 that were run with spin 0.2 to 1.9. In semimetals and other hosts with few carriers, 46 gave 0.1 to 3.3 times. That leaves out the cases that we call unresolved and ten whose guests lay in another place, and no larger amount was compared. The functionals share these errors, so their spread is no bound on them.", "lab check": "This method narrowly passed its lab check on crystals. r²SCAN (or PBEsol, for three with moments) was off by a factor of 1.32 on average, where our limit for passing is 1.35, against the measured residual resistivities of 21 crystals with 2 to 26% of vacancies or solutes. It gave 0.6 to 1.3 times the measured value, but 3.5 times for one nitride whose perfect crystal is unstable. It put in the right order all ten pairs that differ only in amount, and whose measured values differ by over 20%. None had interstitials or exchanged atoms, and none was of NiAl, TiN, Ru, Mo, Rh or Ir.", "doubts": ["Spin–orbit coupling, which these values lack, raised the resistivity of a lone defect of their sort by 19% in our other runs.", "Some of these results are doubtful; see the notes after them."], "results": {"r²SCAN": {"the residual resistivity, in µΩ·cm": 159, "the same from each cell alone, µΩ·cm": [118, 169, 190], "the same from η of 0.2 to 0.6 eV, µΩ·cm": 171, "the same for the perfect crystal, which should give zero, µΩ·cm": 1.2, "states at the Fermi level, per eV and atom": 0.21, "the perfect crystal's states there": 0.18}, "PBEsol": {"the residual resistivity, in µΩ·cm": 154, "the same from each cell alone, µΩ·cm": [126, 163, 174], "the same from η of 0.2 to 0.6 eV, µΩ·cm": 165, "the same for the perfect crystal, which should give zero, µΩ·cm": 1.9, "states at the Fermi level, per eV and atom": 0.24, "the perfect crystal's states there": 0.19}, "LDA": {"the residual resistivity, in µΩ·cm": 152, "the same from each cell alone, µΩ·cm": [127, 161, 168], "the same from η of 0.2 to 0.6 eV, µΩ·cm": 163, "the same for the perfect crystal, which should give zero, µΩ·cm": 2.2, "states at the Fermi level, per eV and atom": 0.24, "the perfect crystal's states there": 0.19}}, "the methods' range, as % of their mean": 5, "the resistivity over the number of defects for each 100 of all the sites, µΩ·cm": {"r²SCAN": 26, "PBEsol": 25, "LDA": 25}, "the relaxed cells, in PBEsol": {"density, g/cm³": 13.1, "the perfect crystal's density, g/cm³": 13.6, "swelling over the perfect crystal with as many sites, % by volume (unsure by 0.5 points or more)": 5.0, "a guest's mean number of host atoms within 1.25 times its distance from the second nearest": {"Al": 2.1, "Ir": 2.0}, "the largest principal strain of any cell against the perfect crystal, at equal volumes, % (unsure by up to 2 points)": 3.9, "rms move of the atoms from their sites, Å": 0.2, "shortest and typical distance from an atom of the first element to the nearest of the second, Å": {"O–O": [2.39, 3.48], "O–Al": [1.76, 1.81], "O–Ir": [2.01, 2.05], "Al–Al": [2.71, 2.92], "Al–Ir": [2.37, 2.51], "Ir–Ir": [2.7, 2.93]}}, "the first cell": {"vectors, Å": [[-0.002, -11.925, 6.329], [2.988, -5.945, -12.623], [14.917, 2.976, 3.149]], "atoms, Å": [["O", 5.59, -8.89, -7.89], ["O", 3.45, -9.0, 1.61], ["O", 2.97, -6.66, 1.56], ["O", 6.0, -5.39, -4.71], ["O", 8.18, -8.85, -7.88], ["O", 3.82, -12.02, -1.55], ["O", 12.39, -11.84, -4.73], ["O", 14.79, -7.45, 2.45], ["O", 8.44, -11.97, -1.57], ["O", 1.53, -12.17, -0.77], ["O", 15.4, -11.88, 1.65], ["O", 13.35, -5.93, -7.09], ["O", 14.91, -4.43, 7.01], ["Al", 4.45, -10.34, -7.81], ["Al", 4.49, -16.4, -4.74], ["Al", 4.51, -13.43, -4.78], ["Al", 4.59, -13.62, -1.59], ["Al", 4.5, -10.38, -4.71], ["Al", 4.61, -10.42, -1.59], ["Al", 4.58, -10.45, 1.76], ["Al", 4.52, -10.45, 4.81], ["Al", 4.46, -7.4, -7.97], ["Al", 4.44, -7.41, -4.62], ["Al", 4.46, -7.55, -1.57], ["Al", 4.59, -7.53, 1.62], ["Al", 4.51, -7.41, 4.81], ["Al", 4.46, -4.42, -7.94], ["Al", 4.45, -4.41, -4.68], ["Al", 4.49, -4.44, -1.56], ["Al", 4.5, -4.5, 1.45], ["Al", 7.44, -10.48, -7.8], ["Al", 4.61, -13.48, 1.75], ["Al", 4.52, -1.48, -1.56], ["Al", 4.52, -1.44, 1.46], ["Al", 7.53, -16.36, -4.75], ["Al", 7.51, -13.41, -4.8], ["Al", 7.42, -13.48, -1.58], ["Al", 7.49, -10.43, -4.68], ["Al", 7.4, -10.46, -1.5], ["Al", 7.5, -10.4, 1.7], ["Al", 7.53, -10.41, 4.74], ["Al", 7.55, -7.19, -8.03], ["Al", 7.51, -7.38, -4.51], ["Al", 7.53, -7.53, -1.44], ["Al", 7.48, -7.47, 1.61], ["Al", 7.46, -7.43, 4.64], ["Al", 10.49, -13.45, -4.85], ["Al", 7.58, -4.43, -7.95], ["Al", 7.55, -4.39, -4.66], ["Al", 7.52, -4.47, -1.45], ["Al", 7.5, -4.5, 1.53], ["Al", 7.46, -4.38, 4.61], ["Al", 7.49, -13.48, 1.71], ["Al", 7.52, -1.48, -1.54], ["Al", 7.52, -1.47, 1.48], ["Al", 10.54, -7.28, -7.94], ["Al", 7.5, -10.39, 7.81], ["Al", 10.47, -13.54, -1.45], ["Al", 10.54, -10.39, -4.78], ["Al", 10.43, -10.45, -1.44], ["Al", 10.54, -10.43, 1.67], ["Al", 10.47, -10.43, 4.73], ["Al", 10.41, -7.44, -4.54], ["Al", 10.46, -7.47, -1.53], ["Al", 10.51, -7.47, 1.61], ["Al", 10.5, -7.44, 4.66], ["Al", 13.45, -13.4, -4.76], ["Al", 10.46, -4.5, -7.91], ["Al", 10.36, -4.44, -4.59], ["Al", 10.48, -4.47, -1.51], ["Al", 10.49, -4.48, 1.6], ["Al", 10.49, -4.39, 4.67], ["Al", 10.51, -1.53, -4.63], ["Al", 10.49, -1.49, -1.56], ["Al", 10.46, -1.49, 1.55], ["Al", 13.43, -7.46, -8.04], ["Al", 10.43, 1.52, 1.51], ["Al", 13.38, -13.53, -1.54], ["Al", 13.48, -10.33, -4.86], ["Al", 13.41, -10.41, -1.66], ["Al", 13.44, -10.38, 1.51], ["Al", 13.35, -10.52, 4.95], ["Al", 13.37, -7.41, -4.76], ["Al", 13.41, -7.44, -1.67], ["Al", 13.36, -7.48, 1.41], ["Al", 13.43, -7.5, 4.76], ["Al", 13.39, -7.49, 7.92], ["Al", 13.39, -4.39, -8.02], ["Al", 13.44, -4.47, -4.71], ["Al", 13.45, -4.47, -1.6], ["Al", 13.52, -4.53, 1.57], ["Al", 13.39, -4.34, 4.76], ["Al", 16.33, -10.44, -4.7], ["Al", 13.44, -1.53, -4.7], ["Al", 13.41, -1.56, -1.49], ["Al", 13.46, -1.51, 1.57], ["Al", 13.41, -1.37, 4.62], ["Al", 13.42, 1.49, 1.56], ["Al", 16.39, -4.45, -7.92], ["Al", 16.41, -13.47, -1.61], ["Al", 16.41, -10.42, -1.76], ["Al", 16.42, -10.46, 1.15], ["Al", 1.54, -13.44, 1.75], ["Al", 16.47, -7.36, -4.69], ["Al", 16.37, -7.41, -1.69], ["Al", 16.3, -7.55, 1.38], ["Al", 1.51, -10.53, 1.65], ["Al", 1.47, -10.52, 4.85], ["Al", 16.49, -4.42, -4.7], ["Al", 16.42, -4.44, -1.61], ["Al", 1.39, -7.54, -1.65], ["Al", 1.35, -7.41, 1.86], ["Al", 4.49, -13.36, -7.68], ["Al", 16.49, -1.48, -4.69], ["Al", 1.55, -4.52, -4.67], ["Al", 1.47, -4.46, -1.62], ["Al", 1.48, -4.37, 1.41], ["Al", 1.51, -1.5, -1.56], ["Al", 4.47, -7.38, -11.12], ["Ir", 3.02, -11.48, -9.6], ["Ir", 17.88, -2.98, -9.46], ["Ir", 3.0, -14.96, -6.26], ["Ir", 3.04, -14.88, -3.25], ["Ir", 2.98, -11.82, -6.29], ["Ir", 2.96, -11.93, -3.47], ["Ir", 3.19, -11.97, 0.42], ["Ir", 3.03, -11.93, 3.32], ["Ir", 3.07, -8.78, -9.57], ["Ir", 3.01, -8.87, -6.23], ["Ir", 2.96, -8.99, -3.22], ["Ir", 2.9, -9.09, -0.37], ["Ir", 2.92, -8.96, 3.61], ["Ir", 2.99, -5.88, -9.48], ["Ir", 3.04, -5.94, -6.3], ["Ir", 3.03, -5.96, -3.17], ["Ir", 2.96, -5.96, -0.36], ["Ir", 2.95, -5.88, 3.47], ["Ir", 3.08, -2.96, -6.14], ["Ir", 3.03, -2.99, -3.09], ["Ir", 3.01, -2.96, -0.11], ["Ir", 3.01, 0.01, 0.0], ["Ir", 6.0, -14.91, -6.22], ["Ir", 6.04, -14.9, -3.21], ["Ir", 5.98, -11.85, -6.26], ["Ir", 6.01, -11.94, -3.34], ["Ir", 6.07, -11.91, 0.32], ["Ir", 6.03, -11.91, 3.3], ["Ir", 6.03, -8.93, -9.92], ["Ir", 6.01, -8.8, -5.85], ["Ir", 6.02, -8.96, -3.03], ["Ir", 6.02, -8.98, 0.03], ["Ir", 6.0, -8.93, 3.26], ["Ir", 6.01, -8.94, 6.27], ["Ir", 6.0, -5.94, -9.61], ["Ir", 5.98, -5.94, -6.69], ["Ir", 6.01, -6.01, -2.74], ["Ir", 5.95, -6.02, 0.08], ["Ir", 5.93, -5.92, 3.14], ["Ir", 6.05, -2.95, -6.35], ["Ir", 6.03, -2.98, -3.0], ["Ir", 6.03, -2.98, -0.05], ["Ir", 6.02, -2.97, 2.81], ["Ir", 6.01, 0.02, -0.04], ["Ir", 9.02, -14.87, -3.22], ["Ir", 9.03, -11.85, -6.4], ["Ir", 9.09, -11.94, -3.53], ["Ir", 9.03, -11.95, 0.42], ["Ir", 9.0, -11.94, 3.26], ["Ir", 8.96, -8.87, -5.94], ["Ir", 9.0, -9.01, -3.03], ["Ir", 9.0, -8.99, 0.08], ["Ir", 8.99, -8.93, 3.15], ["Ir", 8.98, -8.88, 6.22], ["Ir", 9.02, -5.94, -9.62], ["Ir", 8.85, -5.97, -6.17], ["Ir", 8.94, -5.95, -2.96], ["Ir", 9.0, -5.98, 0.06], ["Ir", 8.97, -5.94, 3.05], ["Ir", 8.98, -2.97, -6.26], ["Ir", 8.98, -2.99, -3.02], ["Ir", 9.01, -2.99, 0.03], ["Ir", 8.97, -2.95, 3.09], ["Ir", 8.99, 0.02, -0.09], ["Ir", 11.93, -14.87, -3.23], ["Ir", 8.95, -5.92, 5.87], ["Ir", 11.84, -11.96, -2.75], ["Ir", 11.99, -11.95, 0.11], ["Ir", 12.0, -11.95, 3.2], ["Ir", 11.91, -8.89, -6.38], ["Ir", 11.93, -8.97, -3.14], ["Ir", 11.94, -8.94, -0.03], ["Ir", 11.93, -8.96, 3.23], ["Ir", 11.9, -8.94, 6.34], ["Ir", 11.94, -5.91, -9.71], ["Ir", 11.59, -5.93, -6.04], ["Ir", 11.93, -5.95, -3.05], ["Ir", 11.95, -5.95, 0.01], ["Ir", 11.99, -5.93, 3.17], ["Ir", 11.98, -5.96, 6.25], ["Ir", 11.92, -3.05, -6.21], ["Ir", 11.95, -2.99, -3.07], ["Ir", 11.96, -3.0, 0.05], ["Ir", 11.96, -2.96, 3.11], ["Ir", 11.91, -0.03, -0.01], ["Ir", 11.95, 0.02, 2.99], ["Ir", 14.9, -14.9, -3.18], ["Ir", 14.91, -11.95, -3.2], ["Ir", 14.9, -11.94, -0.39], ["Ir", 14.9, -0.06, -2.69], ["Ir", 14.96, -8.82, -6.36], ["Ir", 14.9, -8.91, -3.3], ["Ir", 14.87, -8.97, -0.3], ["Ir", 14.66, -9.27, 3.42], ["Ir", 14.92, -9.07, 6.43], ["Ir", 15.22, -5.9, -6.21], ["Ir", 14.9, -5.94, -3.23], ["Ir", 14.91, -5.97, -0.21], ["Ir", 14.96, -5.66, 3.43], ["Ir", 14.96, -6.35, 6.35], ["Ir", 14.92, -2.98, -6.29], ["Ir", 14.93, -2.96, -3.15], ["Ir", 14.93, -3.02, -0.02], ["Ir", 14.94, -2.89, 3.12], ["Ir", 14.92, -0.06, 0.11], ["Ir", 14.92, 0.06, 3.09]]}, "notes_on_the_results": {"doubts": ["A cell changed its shape by 4%, which a film's surroundings might not allow.", "A relaxation stopped early, with forces of up to 0.14 eV/Å and pressures of up to 0.1 GPa."]}, "run_times": ["relaxations with the learned potential PET-MAD, and not DFT, 5 runs (55 to 225 atoms): 30 to 88 s each on 4 vCPUs (AMD EPYC).", "PBEsol relaxation, in VASP, 10 runs (212 to 225 atoms): 1,059 to 9,923 s each on 32 vCPUs (AMD EPYC, Intel Xeon).", "r²SCAN single point with optical matrix elements, in VASP, 6 runs (212 to 225 atoms): 1,613 to 3,493 s each on 32 vCPUs (AMD EPYC, Intel Xeon).", "PBEsol single point with optical matrix elements, in VASP, 6 runs (212 to 225 atoms): 1,468 to 2,575 s each on 32 vCPUs (AMD EPYC).", "LDA single point with optical matrix elements, in VASP, 6 runs (212 to 225 atoms): 1,101 to 2,628 s each on 32 vCPUs (AMD EPYC)."]}